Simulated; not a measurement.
{"formula": "K4W2O6S2·3H2O", "space_group": "C2/c", "property": "spin–orbit splittings at the band edges", "method": {"name": "r²SCAN with spin–orbit coupling", "program": "dft", "known_error": "In our tests on 11 semiconductors with no atom heavier than tellurium, r²SCAN's split-off energies were typically 5% under the measured ones (in Carrier and Wei, arXiv:cond-mat/0403409), while its gaps are usually too narrow, and its spin splittings have had only one test against measurement (Sakano et al., arXiv:1205.3005)."}, "notes": ["The bands, and so the gap, were made self-consistent with spin–orbit coupling, with no atom moved.", "The crystal has an inversion, which with time reversal keeps every level twofold, so no band's spins are split.", "Coordinates of k are in the reciprocal axes of the conventional cell.", "The remaining notes are on the crystal's structure and ground state.", "In a wide-gap oxide of Ti, V, Nb, Ta, Mo or W, the gap in r²SCAN is typically 0 to 15% below the measured edge of absorption, by our tests."], "structure": {"cell": {"a": 9.9, "b": 8.361, "c": 18.52, "beta": 99.3}, "sites": [["K", "8f", 0.0684, 0.1942, 0.0619], ["K", "8f", 0.2074, 0.0128, 0.7858], ["W", "8f", 0.0743, 0.3835, 0.8794], ["O", "4e", 0, 0.2085, 0.25], ["O", "8f", 0.0206, 0.4414, 0.1496], ["O", "8f", 0.1621, 0.41, 0.9696], ["O", "8f", 0.1939, 0.1132, 0.429], ["O", "8f", 0.1986, 0.3422, 0.8237], ["H", "8f", 0.005, 0.2833, 0.2098], ["H", "8f", 0.2397, 0.305, 0.5784], ["H", "8f", 0.2449, 0.0431, 0.4662], ["S", "8f", 0.0663, 0.1729, 0.6233]], "relaxed_in": "r²SCAN", "starting_structure": "a calculated one from the Materials Project"}, "values": {"r²SCAN_gap_without_the_coupling_eV": 4.26, "r²SCAN_gap_with_the_coupling_eV": 4.22, "valence_top_at": "Γ", "conduction_bottom_at": "zone-boundary point k = (0.5, 0.5, 0)", "valence_spin_splitting_meV": 0, "valence_spin_splitting_coefficient_α_eV_Å": 0, "conduction_spin_splitting_meV": 0, "conduction_spin_splitting_coefficient_α_eV_Å": 0}, "ground_state": {"method": "r²SCAN", "program": "dft", "energy_above_hull_meV_per_atom": 0, "magnetic_order": "none"}, "notes_on_the_results": {"notes": ["Without the coupling, neither edge is a threefold level that lies clear of the other bands, so no split-off energy is given."]}, "run_times": {"this_property": ["r²SCAN+SOC single point with band energies (46 atoms, 15 k-points, with a search for the band edges over many further k-points): 44 s on 16 vCPUs (AMD EPYC)."]}}